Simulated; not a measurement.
{"formula": "LaAuSi", "space_group": "P6_3/mmc", "property": "orbital make-up of the electronic states", "method": {"name": "r²SCAN, with Löwdin's projections of the states", "program": "our DFT code", "known_error": "In our tests on 61 crystals, our DFT code and VASP agreed within 0.05 eV on a centre and 1 point on a share nine times in ten, but another choice of orbitals often changes a share by 10 to 60% of itself, and typically moves a centre by 0.1 eV, or by 0.3 for an early metal's d and 0.7 for a metal's p."}, "notes": ["Our DFT code projects the states on free atoms' orbitals, made orthogonal by Löwdin's method, and our own script averages over energy, so counts and shares are approximate.", "A shell's centre is the mean energy of the middle 80% of its filled states, over all its element's atoms, and its marks are the means around their 10% and 90% points. Its count includes its share of the bonds, so a formally empty shell has one too.", "Energies are from the Fermi level, and states are counted down to −12 eV, or −17 for La 5d and Si 3p. A shell may have gaps between its marks, so its centre is a mean and needn't be a level. Weight in a distant band can pull a mark far out, and the centre too.", "Densities of states are of both spins, and are converged to about 5%, except beside narrow peaks and in dips. Those at the Fermi level are averaged over about 0.1 eV, so beside a steep edge they take in its tail.", "The rest of the states lies in shells that aren't named, such as most elements' outer s, or in no orbital, as between the atoms. Most metals' empty p shells aren't projected on, so their neighbours' counts and shares take in part of that weight.", "The d shell of La is wide enough to take in part of the neighbours' states, so its weight in the filled states and at the Fermi level can be too high.", "The f shell of La is empty in the free atom, so its count is mixed in from other states, and its weight in the filled states and at the Fermi level depends much on the projection.", "These states are calculated without spin–orbit coupling, which would split Au 5d."], "structure": {"cell": {"a": 4.372, "c": 8.481}, "sites": [["La", "2a", 0, 0, 0], ["Au", "2c", "1/3", "2/3", 0.25], ["Si", "2d", "1/3", "2/3", 0.75]], "relaxed_in": "r²SCAN", "starting_structure": "a calculated one, made by putting other elements into a structure from the Materials Project or the Crystallography Open Database and relaxing it with the learned potential PET-OMat"}, "values": {"filled_shells": {"La 5d": {"electrons_per_atom": 2.0, "centre_eV": -2.73, "lower_mark_eV": -7.3, "upper_mark_eV": -0.6}, "La 4f": {"electrons_per_atom": 0.2, "centre_eV": -1.98, "lower_mark_eV": -5.7, "upper_mark_eV": -0.4}, "Au 5d": {"electrons_per_atom": 9.5, "centre_eV": -5.4, "lower_mark_eV": -6.4, "upper_mark_eV": -4.1}, "Si 3p": {"electrons_per_atom": 3.2, "centre_eV": -2.45, "lower_mark_eV": -6.0, "upper_mark_eV": -0.7}}, "states_at_the_fermi_level_per_eV_per_atom": 0.36, "mean_states_per_eV_per_atom_in_ranges_from_the_fermi_level": {"−1.5 to 0 eV": 0.6, "−0.3 to 0 eV": 0.23, "0 to 0.3 eV": 0.7, "0 to 1.5 eV": 0.45}, "shares_at_the_fermi_level_percent": {"La 5d": 60, "Si 3p": 16, "Au 5d": 4, "La 4f": 4, "the rest": 15}, "states_at_the_fermi_level_per_eV_per_atom_of_its_element": {"La 5d": 0.65, "La 4f": 0.045, "Au 5d": 0.046, "Si 3p": 0.18}}, "ground_state": {"method": "r²SCAN", "program": "our DFT code", "energy_above_hull_meV_per_atom": 0, "magnetic_order": "none"}, "notes_on_the_results": {"notes": ["Within 1.5 eV of the Fermi level the density of states, per eV and atom and averaged over about 0.1 eV, is highest (1.34) at −0.80 eV. It stays above half of that from −1.13 to −0.63 eV. Within 1.5 eV of the Fermi level it is lowest (0.100) at +1.40 eV."]}, "run_times": {"this_property": ["Our DFT code, r²SCAN single point with density of states (6 atoms, 405 k-points, 2,312-point k-mesh for the density of states): 17 s on 4 vCPUs (AMD EPYC)."]}}